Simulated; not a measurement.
{"formula": "Na2PdH4", "space_group": "I4/mmm", "property": "orbital make-up of the electronic states", "method": {"name": "r²SCAN, with Löwdin's projections of the states", "program": "our DFT code", "known_error": "In our tests on 61 crystals, our DFT code and VASP agreed within 0.05 eV on a centre and 1 point on a share nine times in ten, but another choice of orbitals often changes a share by 10 to 60% of itself, and typically moves a centre by 0.1 eV, or by 0.3 for an early metal's d and 0.7 for a metal's p."}, "notes": ["Our DFT code projects the states on free atoms' orbitals, made orthogonal by Löwdin's method, and our own script averages over energy, so counts and shares are approximate.", "A shell's centre is the mean energy of the middle 80% of its filled states, over all its element's atoms, and its marks are the means around their 10% and 90% points. Its count includes its share of the bonds, so a formally empty shell has one too.", "Energies are from the valence-band top, and states are counted down to −12 eV. A shell may have gaps between its marks, so its centre is a mean and needn't be a level. Weight in a distant band can pull a mark far out, and the centre too.", "The shares of the highest filled and the lowest empty state are means over any states that are degenerate with them. Those within 0.3 eV can differ, since a flatter band nearby can outweigh that state.", "The remaining notes are on the crystal's structure and ground state.", "The gap in r²SCAN is typically 20 to 30% too narrow, by our tests."], "caution": "Some of these results are doubtful; see the notes after them.", "structure": {"cell": {"a": 5.274, "c": 6.511}, "sites": [["Na", "4d", 0, 0.5, 0.25], ["Pd", "2a", 0, 0, 0], ["H", "8h", 0.22, 0.22, 0]], "relaxed_in": "r²SCAN", "starting_structure": "a calculated one from the Materials Project"}, "values": {"filled_shells": {"Pd 4d": {"electrons_per_atom": 9.3, "centre_eV": -1.51, "lower_mark_eV": -4.4, "upper_mark_eV": -0.4}, "H 1s": {"electrons_per_atom": 1.3, "centre_eV": -2.19, "lower_mark_eV": -4.6, "upper_mark_eV": -0.6}}, "shares_within_0.3_eV_of_the_valence_band_top_percent": {"Pd 4d": 68, "H 1s": 16, "the rest": 16}, "shares_within_0.3_eV_of_the_conduction_band_bottom_percent": {"H 1s": 37, "Pd 4d": 15, "the rest": 48}, "shares_of_the_highest_filled_state_percent": {"Pd 4d": 71, "H 1s": 11, "the rest": 18}, "shares_of_the_lowest_empty_state_percent": {"H 1s": 48, "Pd 4d": 19, "the rest": 33}}, "ground_state": {"method": "r²SCAN", "program": "our DFT code", "energy_above_hull_meV_per_atom": 0, "magnetic_order": "none"}, "notes_on_the_results": {"notes": ["The rest of the states lies in shells that aren't named, such as most elements' outer s, or in no orbital, as between the atoms. At the conduction-band bottom it is so large that the named shells are a poor description. Most metals' empty p shells aren't projected on, so their neighbours' counts and shares take in part of that weight."]}, "run_times": {"this_property": ["Our DFT code, r²SCAN single point with density of states (7 atoms, 7×7×7 k-mesh, 15×15×15 k-mesh for the density of states): 5 s on 16 vCPUs (AMD EPYC)."]}}